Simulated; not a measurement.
{"formula": "AgBiS2", "space_group": "R-3m", "property": "point defect", "of": {"defect": "Bi on Ag's site"}, "method": {"name": "HSE06 supercell at one k-point, with the atoms held where r²SCAN left them after a search in PBEsol, and corrected for its size", "program": "VASP 6.6.1, with our DFT code for the band gap and the permittivities, and pydefect 0.10.1 for the correction"}, "notes": ["Charges from +4 to +2 were calculated, in a supercell of 48 atoms whose images lie 10.5 Å apart. There, at one mean-value k-point, away from Γ, VASP relaxed nine defect structures with PBEsol, and then, with r²SCAN, the best at each charge that the defect held. A relaxation stops, often at its first step in the second functional, once it is predicted to gain under 4 meV more in the first or 8 meV in the second, and that gain is counted. One that runs out of steps may have up to 50 meV left. The size correction (after Kumagai and Oba) uses a static permittivity of 34 to 116 by axis.", "Only the nearest neighbours are listed, so longer bonds may be left out.", "A shallow level's depth isn't the hybrid's own, since the model takes its mass and permittivity from the study in r²SCAN.", "The remaining notes are on the crystal's structure and ground state.", "A measured crystal that otherwise matches it is reported with a distortion to a lower symmetry, which the calculated one lacks.", "A real form can lie above another if it is made at high pressure or temperature. DFT can also misrank two forms, as r²SCAN puts rutile above anatase, and hcp Co above bcc.", "r²SCAN puts Cu's and Ag's filled d levels too high, so such a compound's gap is typically 0.6 to 1.1 eV too narrow, and can close.", "With spin–orbit coupling a gap in r²SCAN is usually too narrow, so it needn't be nearer the real one than the gap without."], "caution": "Some of these results are doubtful; see the notes after them.", "structure": {"cell": {"a": 4.027, "c": 19.014}, "sites": [["Ag", "3a", 0, 0, 0], ["Bi", "3b", 0, 0, 0.5], ["S", "6c", 0, 0, 0.2524]], "relaxed_in": "r²SCAN", "starting_structure": "a measured one from the Crystallography Open Database"}, "values": {"host_band_gap_eV": 1.11, "stable_charges": [2, 1, 0], "further_charges_may_be_stable": true, "transition_levels": [{"charges": "+2/+1", "above_valence_band_eV": 1.11, "below_conduction_band_eV": 0.0, "kind": "shallow donor"}, {"charges": "+1/0", "above_valence_band_eV": 1.11, "below_conduction_band_eV": 0.0, "kind": "shallow donor"}]}, "ground_state": {"method": "r²SCAN", "program": "our DFT code", "energy_above_hull_meV_per_atom": 10, "magnetic_order": "none"}, "notes_on_the_results": {"notes": ["VASP then ran HSE06 on one of the defect's structures and on the perfect cell, with the atoms held. Those are the states that were stable in r²SCAN or might become so, and the hybrid hasn't tested any other charge. The valence-band top is the perfect cell's highest level, moved by r²SCAN's step from its k-point to the true top, and the gap of 1.1 eV is HSE06's by our DFT code. These values leave out spin–orbit coupling, which narrows the ground state's gap by 0.42 eV.", "As the Fermi level rises through the gap, the defect's charge goes from +2 to +1, then 0. (+2/+1) is shallow: no supercell had that charge, and a hydrogen-like model with a calculated band mass of 0.27 free-electron masses binds it by under 0.01 eV. (+1/0) is shallow: no supercell had that charge, and a hydrogen-like model with a calculated band mass of 0.27 free-electron masses binds it by under 0.01 eV. No negative state was found to be stable in the gap.", "Counting from the valence-band top, the study from r²SCAN's energies, in the same gap, has (+2/+1) shallow, under 0.01 eV from the conduction-band bottom by a hydrogen-like model; (+1/0) shallow, under 0.01 eV from the conduction-band bottom by a hydrogen-like model.", "At a charge of +2, it has 6 S at 2.79 to 2.82 Å, where Ag had 6 S at 2.79 Å.", "No run was made at a charge of +1 and 0, so a deeper state there isn't ruled out. No run was made at a negative charge, since the search stops where PBEsol shows no level of the defect's own for more electrons, so such a state isn't ruled out.", "The remaining notes are on the crystal's structure and ground state.", "The crystal's relaxation began in space group P-3m1 with 12 atoms in the primitive cell, and ended within 0.03 Å of the higher symmetry of space group R-3m.", "The crystal lies 10 meV per atom above another structure of this formula, one from our own calculations in space group P3_121."], "on_the_method": {"known_error": "This sort of defect wasn't checked systematically, but donors' levels deeper than 0.1 eV were 0.3 eV from measured ones on average, and anion vacancies' 0.5 eV."}}, "run_times": {"this_property": ["Our DFT code, r²SCAN single point (4 atoms, 108 k-points): 5 s on 4 vCPUs (AMD EPYC).", "Our DFT code, HSE06 single point with band energies (4 atoms, 196 k-points, bands at 6 k-points): 70 s on 16 vCPUs (AMD EPYC).", "Our DFT code, HSE06 single point (4 atoms, 196 k-points): 15 s on 16 vCPUs (AMD EPYC).", "Our DFT code, r²SCAN single point with band energies (4 atoms, 196 k-points, bands at 4 k-points): 6 s on 4 vCPUs (AMD EPYC).", "Our DFT code, r²SCAN DFPT Γ-point phonons, permittivity and Born charges with their ground state (4 atoms, 196 k-points, 784-point k-mesh for the density and further k-points of its own for the field's response): 71 s on 4 vCPUs (AMD EPYC).", "Our DFT code, r²SCAN DFPT Γ-point phonons with their ground state (4 atoms, 864 k-points): 16 s on 16 vCPUs (AMD EPYC).", "pydefect, finite-size charge corrections, 11 runs: 2 to 3 s each on 4 vCPUs, summing to 24 s.", "Its runs, timed or not, include those on the perfect crystal, and the semilocal search for the defect's structures."]}}